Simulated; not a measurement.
{"formula": "Na2Tl2B10O17", "space_group": "C2/c", "property": "lattice thermal conductivity", "of": {"temperature_K": 600}, "method": {"name": "the phonons' Boltzmann equation with three-phonon, four-phonon and isotope scattering, and wave-like tunnelling between branches, on forces from r²SCAN", "program": "The DFT code, phono3py 4.13 and FourPhonon 1.3, with our own scripts for the force constants", "known_error": "In our tests near 300 K, some in PBEsol, crystals that were too anharmonic for this method or had imaginary modes came out at 0.3 to 4 times the measured value."}, "notes": ["Wavevectors q are in the reciprocal axes of the conventional cell.", "The vibrations are calculated without spin–orbit coupling, which can shift them with such heavy atoms.", "The remaining notes are on the crystal's structure and ground state.", "The gap in r²SCAN is typically 20 to 30% too narrow, by our tests.", "With spin–orbit coupling a gap in r²SCAN is usually too narrow, so it needn't be nearer the real one than the gap without."], "caution": "Some of these results are doubtful; see the notes after them.", "structure": {"cell": {"a": 21.852, "b": 6.469, "c": 10.936, "beta": 105.78}, "sites": [["Na", "8f", 0.2335, 0.0451, 0.1851], ["Tl", "8f", 0.0711, 0.1885, 0.0779], ["B", "8f", 0.0553, 0.3146, 0.7365], ["B", "8f", 0.1443, 0.3308, 0.6389], ["B", "8f", 0.1547, 0.1322, 0.8449], ["B", "8f", 0.1648, 0.2313, 0.4315], ["B", "8f", 0.1832, 0.4175, 0.0044], ["O", "4e", 0, 0.5991, 0.25], ["O", "8f", 0.0795, 0.3866, 0.6427], ["O", "8f", 0.0851, 0.1656, 0.8198], ["O", "8f", 0.1404, 0.1891, 0.5302], ["O", "8f", 0.1688, 0.0906, 0.3421], ["O", "8f", 0.1753, 0.4709, 0.1197], ["O", "8f", 0.1808, 0.2314, 0.7526], ["O", "8f", 0.1834, 0.213, 0.9758], ["O", "8f", 0.1872, 0.43, 0.4177]], "relaxed_in": "r²SCAN", "starting_structure": "a measured one from the Crystallography Open Database"}, "values": {"conductivity_W_per_m_K": null}, "ground_state": {"method": "r²SCAN", "program": "dft", "energy_above_hull_meV_per_atom": 0, "magnetic_order": "none"}, "notes_on_the_results": {"notes": ["The conductivity isn't settled, since at 600 K the calculated widths of its phonons are on average 19.0% of their frequencies, counting none as over 100%, and we trust this perturbation theory only up to 8%. Without four-phonon scattering, whose calculated rates are unsure once they are so high, the mean width would be 8.1%. The fitted force constants give no imaginary phonon.", "The solution itself came to 1.08 W/(m K), as a mean over directions. That and the figures below may be far off, and count as no values. In our tests, crystals that were too anharmonic mostly came out at 0.4 to 0.9 times their measured conductivities, but CuI at 4 times. The force constants were fitted to the forces in 70 randomly displaced supercells, with Born charges found by perturbation theory with r²SCAN.", "By direction, the solution came to 0.90 W/(m K) along a, 1.27 along b and 1.21 along c, and its principal values are 0.66, 1.27 and 1.30. The lowest lies 22° from the normal to b and c.", "The heat capacity is 2.76 MJ/(m³ K). In displacements as large as classical thermal motion's, the cubic forces are 17% of the harmonic ones. The strongest bonds set that figure, which says little of a loosely held atom. Over all the modes, most of which carry little heat, the phonons' widths are on average 19.0% of their frequencies, and would be 8.1% without four-phonon scattering. Four-phonon collisions make 30% of the scattering of those that carry the heat.", "Half of the heat is carried by phonons below 547 cm⁻¹, and nine tenths below 905, in a spectrum that reaches 1503 and whose widest gap runs from 1150 to 1260. Half is carried by free paths of over 0.41 nm, in modes that hold 6.3% of the heat capacity. Half is carried by phonons that are faster than 1.5 km/s, and half by those that live longer than 0.31 ps. These medians follow whichever modes still carry the heat, so more scattering can raise them.", "By frequency, in steps of 200 cm⁻¹ from zero, the shares of the heat are 19, 15, 29, 23, 8 and 4%, with 2% above 1200. By branch, counted from the lowest at each wavevector, the first 6 carry 3, 2, 1, 0, 0 and 0%, and the other 180 together 95%.", "These are the 8 modes with the largest shares of the heat on this mesh of 90 wavevectors, each with its number of equivalent wavevectors, its frequency, speed and lifetime, and their joint share: branch 2 at q = (1/3, 0, 0), ×2, 9 cm⁻¹, 1.7 km/s, 6.0 ps, 1.1%; branch 95 at q = (1/3, 1/5, 0), ×4, 606 cm⁻¹, 4.3 km/s, 0.39 ps, 1.1%; branch 91 at q = (1/3, 2/5, 0), ×4, 555 cm⁻¹, 3.5 km/s, 0.56 ps, 1.0%; branch 91 at q = (2/3, 2/5, 0), ×4, 556 cm⁻¹, 3.6 km/s, 0.51 ps, 1.0%; branch 95 at q = (2/3, 1/5, 0), ×4, 607 cm⁻¹, 3.8 km/s, 0.42 ps, 0.9%; branch 1 at q = (0, 1/5, 0), ×2, 13 cm⁻¹, 1.4 km/s, 2.1 ps, 0.8%; branch 3 at q = (1/3, 0, 0), ×2, 17 cm⁻¹, 3.2 km/s, 0.98 ps, 0.7%; branch 95 at q = (0, 1/5, 0), ×2, 606 cm⁻¹, 4.5 km/s, 0.40 ps, 0.6%. The modes nearest Γ also stand for the longer waves that the mesh misses, so their shares, and those of the lowest frequencies, depend on the mesh. The four-phonon rates are sampled at random, so the lifetime and share of a mode that is scattered mostly that way can be far off.", "It would be 9% higher without four-phonon scattering, 1% higher with one isotope of each element, and the same by relaxation times, which treat every collision as resisting the flow. Tunnelling between modes gives 85% of it, or 0.92 W/(m K), which is left out of the shares of the heat above. In grains of 100 nm, whose walls scatter every phonon, it is 1.08 W/(m K), or 100% as much. That includes 0.92 W/(m K) of tunnelling, which was calculated again with the walls' scattering added to the modes' widths. Of the heat in those grains, tunnelling aside, half is carried below 547 cm⁻¹ and nine tenths below 907, and the lowest three branches carry 5%. With tunnelling, the conductivity within such a grain is 0.90 W/(m K) along a, 1.27 along b and 1.21 along c. Tunnelling isn't calculated again for the mean values without four-phonon scattering and with one isotope of each element, but is held at 0.92 W/(m K).", "By the fitted force constants, the lowest optical mode at Γ is 23 cm⁻¹, moving the atoms mostly along c, with 98% of its kinetic energy on Tl; and the lowest mode of the waves that double the cell, at the zone-boundary point q = (1, 0, 0), is 11 cm⁻¹, moving the atoms mostly along b, with 43% of its kinetic energy on O, 32% on Tl and 16% on B. Under 40 cm⁻¹ the fit can be off by tens of cm⁻¹, and can hide a weak instability. A mode can be low because its atoms are heavy, so these shares needn't show which atom is held most loosely.", "At 600 K its phonons are strongly damped. Heat then also shifts their frequencies, which is left out, and can change the value by a third or more. The widths and the four-phonon share may be too high, and the conductivity too low, since the crystal has stiff bonds, with phonons up to 1503 cm⁻¹, and where such bonds swing, as in a molecular ion, this method can overstate four-phonon scattering.", "A separate calculation of its harmonic spectrum, by frozen waves, found no imaginary mode at its own wavevectors.", "The remaining notes are on the crystal's structure and ground state.", "The ground state's band edges weren't searched for again with spin–orbit coupling, so its gap with that may be too wide."]}, "run_times": {"this_property": ["Drawing of randomly displaced supercells: 10 s on 4 vCPUs (AMD EPYC).", "r²SCAN single point, 74 runs: from 8 s (186 atoms, 2 k-points) to 1.9 min (310 atoms, 2 k-points) on 16 vCPUs, summing to 55 min.", "r²SCAN DFPT permittivity and Born charges with their ground state (62 atoms, 16 k-points, further k-points of its own for the field's response): 97 s on 16 vCPUs (Intel Xeon).", "phono3py and FourPhonon, phonon Boltzmann transport with three-phonon scattering and randomly sampled four-phonon processes, after a fit of force constants to given forces (62 atoms, 90 three-phonon q-points): 32 min on 32 vCPUs (Intel Xeon).", "Together these used 32 vCPU-hours."]}}